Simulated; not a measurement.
{"formula": "Gd3Lu13O24", "space_group": "C2", "property": "piezoelectric response", "method": {"name": "r²SCAN, from the Berry phases and stresses of strained cells, the Born charges and the vibrations at Γ, at 0 K, with those charges from Berry phases, and with the electronic permittivity in HSE06, in its magnetic order", "program": "dft", "known_error": "In our tests of r²SCAN on three crystals like wurtzite, d₃₃ was 2 to 20% from the measured one, and a soft crystal's coefficients, or those whose electrons' and atoms' parts largely cancel, can be much further off; none of those tests was on a magnet."}, "notes": ["The coefficients are the independent ones of one domain, in Voigt's notation, with x along a and y in the plane of a and b. e is for a held strain, and d for a free crystal. Both change sign in the inverted crystal.", "The remaining notes are on the crystal's structure and ground state.", "The gap in r²SCAN is typically 20 to 30% too narrow, by our tests.", "r²SCAN can choose the wrong magnetic order, or give one to a crystal that really has none."], "caution": "Some of these results are doubtful; see the notes after them.", "structure": {"cell": {"a": 14.74, "b": 10.445, "c": 10.434, "beta": 134.88}, "sites": [["Gd", "2a", 0, 0, 0], ["Gd", "4c", 0.2174, 0.5307, 0.968], ["Lu", "2a", 0, 0.4956, 0], ["Lu", "2b", 0, 0.0642, 0.5], ["Lu", "2b", 0, 0.5657, 0.5], ["Lu", "4c", 0.003, 0.7795, 0.2525], ["Lu", "4c", 0.0039, 0.283, 0.2568], ["Lu", "4c", 0.2179, 0.0317, 0.4691], ["Lu", "4c", 0.2494, 0.28, 0.7814], ["Lu", "4c", 0.2488, 0.7824, 0.7141], ["O", "4c", 0.0965, 0.4103, 0.7015], ["O", "4c", 0.0963, 0.6514, 0.991], ["O", "4c", 0.0973, 0.9114, 0.4882], ["O", "4c", 0.1015, 0.1547, 0.2144], ["O", "4c", 0.1258, 0.1429, 0.7763], ["O", "4c", 0.1287, 0.9148, 0.9754], ["O", "4c", 0.13, 0.6391, 0.4775], ["O", "4c", 0.1305, 0.4244, 0.2828], ["O", "4c", 0.1367, 0.3726, 0.0188], ["O", "4c", 0.1375, 0.6877, 0.755], ["O", "4c", 0.1425, 0.182, 0.5237], ["O", "4c", 0.1466, 0.8782, 0.2696]], "relaxed_in": "r²SCAN", "starting_structure": "a guess, made by putting other elements into another crystal's structure, and relaxing or resizing it with learned potentials"}, "values": {"largest_longitudinal_e_C_per_m2": 0.08, "largest_longitudinal_d_pC_per_N": 0.4, "largest_shear_d_pC_per_N": 0.8, "size_of_hydrostatic_d_pC_per_N": 0.2, "largest_longitudinal_g_mV_m_per_N": 3.7, "largest_thickness_coupling_k2_percent": 0.0, "largest_shear_thickness_coupling_k2_percent": 0.0, "largest_clamped_film_e31f_C_per_m2": 0.05, "largest_harvesting_figure_GPa": 0.03, "e_C_per_m2": {"e14": -0.01, "e16": -0.06, "e21": -0.06, "e22": -0.04, "e23": 0.0, "e25": 0.0, "e34": 0.02, "e36": 0.0}, "d_pC_per_N": {"d14": -0.1, "d16": -0.8, "d21": -0.2, "d22": -0.1, "d23": 0.1, "d25": 0.1, "d34": 0.3, "d36": 0.0}, "elastic_constants_GPa": {"C11": 258, "C12": 118, "C13": 98.8, "C22": 238, "C23": 120, "C33": 259, "C44": 80.4, "C55": 60.2, "C66": 76.8, "C15": 0.7, "C25": 0.2, "C35": 0.5, "C46": -0.5}}, "ground_state": {"method": "r²SCAN", "program": "dft", "energy_above_hull_meV_per_atom": 6, "magnetic_order": "ferrimagnetic", "kind_of_order_is_decided_in_this_method": false}, "notes_on_the_results": {"notes": ["Those differ slightly, which adds to the error of any difference between the runs, and can by itself fail a check.", "Perturbation theory here doesn't take r²SCAN with spin, so the electronic permittivity, on which k² and g rest in part, is HSE06's. The field's k-mesh was a little too coarse. So HSE06's response is corrected by half of the change that PBEsol shows from that mesh to a converged one, since HSE06's electronic permittivity changed by about that share in our tests. Uncorrected, the mean electronic permittivity is 3.60. In our tests HSE06's electronic permittivity was 5% below the measured one in MnO, and 7 to 25% below PBEsol+U's in four oxides.", "The longitudinal e is largest in size along (x, y, z) = (0.76, 0.65, 0.00), at −0.08 C/m². Of that, +0.02 comes from the electrons with the atoms held, and −0.10 from the atoms' shifts, to which the vibration at 317 cm⁻¹ (94% O, by kinetic energy) gives −0.05.", "A plate's most nearly longitudinal thickness vibration has a coupling k² of under 0.1%, however the plate is cut. A shear thickness vibration's k² is under 0.1% in any cut.", "In a film that its substrate holds in the plane, the transverse coefficient e₃₁,f, which is the charge on its faces for a stretch in the plane, is up to 0.05 C/m² in size, with the film's normal along (x, y, z) = (−0.85, 0.51, 0.12). With that normal, e₃₁,f is +0.05 C/m² for a stretch along (x, y, z) = (0.52, 0.79, 0.32), against +0.03 for one across that. Of the +0.05, −0.02 comes from the electrons with the atoms held, and +0.07 from the atoms' shifts, to which the vibration at 317 cm⁻¹ (94% O, by kinetic energy) gives +0.05. The harvesting figure e₃₁,f²/ε is under 0.1 GPa.", "In size, the largest longitudinal d is 0.4 pC/N, along (x, y, z) = (0.79, 0.61, 0.00). The largest voltage coefficient g of a plate with electrodes on its faces, which is d over the free crystal's permittivity, both along its normal, is 3.7 mV m/N, along (x, y, z) = (0.79, 0.61, 0.00). The largest shear coefficient of any cut is 0.8 pC/N in size, with the field along a, and the shear in a plane that contains the field. The hydrostatic coefficient, which is the polarisation that an equal pressure on all sides gives, is 0.2 pC/N in size. For a field along the polar axis, in whichever sense gives the larger result, the least of the three principal strain coefficients is −0.1 pC/N. That is no further from zero than its error of 0.8 pC/N, so its sign isn't settled.", "No total e here reaches 0.1 C/m², and two programs' values can differ by 0.02 C/m², so e and the figures that follow from it are rough.", "For comparison, the crystal was relaxed again and calculated wholly in PBEsol. Its volume there is 1.5% smaller. Its gap on the k-mesh is then 3.28 eV. That gives a largest longitudinal e of 0.07 C/m² and d of 0.4 pC/N. That relaxation, and any run in PBEsol with phonons or Berry phases, count in this record's times, but not in its values.", "The remaining notes are on the crystal's structure and ground state.", "The magnetic order is undecided, since the lowest states are too close to rank with confidence."]}, "run_times": {"this_property": ["r²SCAN finite-difference Γ-point phonons with their ground state (40 atoms, 24 k-points, spin-polarised): 69 min on 16 vCPUs (AMD EPYC).", "r²SCAN single point with Berry-phase polarisation, 130 runs (40 atoms, 3×3×3 k-mesh, spin-polarised): 39 s to 1.7 min each on 16 vCPUs (AMD EPYC), summing to 2.5 h.", "HSE06 single point (40 atoms, 4 k-points, spin-polarised): 87 s on 16 vCPUs (AMD EPYC).", "HSE06 DFPT permittivity and Born charges with their ground state (40 atoms, 4 k-points, spin-polarised): 38 min on 32 vCPUs (AMD EPYC).", "PBEsol single point, 3 runs (40 atoms, spin-polarised): from 26 s (24 k-points) to 73 s (4×4×4 k-mesh) on 16 vCPUs (AMD EPYC), summing to 2.7 min.", "PBEsol single point with band energies, 4 runs (40 atoms, spin-polarised): from 64 s (4×4×4 k-mesh, bands at 5 k-points) to 2.5 min (4×4×4 k-mesh, bands at 68 k-points) on 16 vCPUs (AMD EPYC), summing to 7.1 min.", "PBEsol DFPT permittivity and Born charges with their ground state (40 atoms, 4 k-points, spin-polarised): 5.9 min on 16 vCPUs (AMD EPYC).", "PBEsol DFPT permittivity and Born charges with their ground state (40 atoms, 24 k-points, further k-points of its own for the field's response, spin-polarised): 3.7 min on 16 vCPUs (AMD EPYC).", "PBEsol relaxation (40 atoms, 24 k-points, spin-polarised, 5 steps): 40 s on 16 vCPUs (AMD EPYC).", "PBEsol DFPT Γ-point phonons, permittivity and Born charges with their ground state (40 atoms, 24 k-points, further k-points of its own for the field's response, spin-polarised): 20 min on 16 vCPUs (AMD EPYC).", "PBEsol single point with Berry-phase polarisation, 9 runs (40 atoms, 3×3×3 k-mesh, spin-polarised): 29 to 67 s each on 16 vCPUs (AMD EPYC), summing to 7.0 min.", "Together these used 91 vCPU-hours."]}}